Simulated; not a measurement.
{"formula": "CoTi2Te4", "space_group": "C2/m", "property": "magnetic ground state among collinear orders", "method": {"name": "r²SCAN", "program": "dft", "known_error": "On metals of V to Ni other than oxides and halides in our tests, it told rightly whether a magnet has a net moment or is an antiferromagnet in 82 of 96, made strong magnets' net moments 14% too large on average, and gave moments to 13 of 22 that have no magnetic order. Its competing phases and elements may have used any of our builds. Put on one zero, their energies agreed within 0.13 meV per atom in nine of ten, but about one magnetic run in fifty ended in another state."}, "notes": ["The moments are spins alone, and a site's is that within a sphere whose radius is about 0.4 of its atom's shortest bond.", "A label such as Te1 counts that element's sites, in the structure's order.", "The values with spin–orbit coupling rest on a further run, with no atom moved and the spins started along c. All the others leave it out.", "The polarisation is averaged over about 0.1 eV.", "r²SCAN can give a metal moments that are too large, or that the real one lacks, and can choose the wrong order.", "r²SCAN puts the magnetic metals Cr, Fe and Co too low in energy beside many of their compounds, so this crystal's energy above the hull may be too high."], "caution": "Some of these results are doubtful; see the notes after them.", "structure": {"cell": {"a": 14.155, "b": 3.908, "c": 6.868, "beta": 118.91}, "sites": [["Co", "2a", 0, 0, 0], ["Ti", "4i", 0.2471, 0, 0.2811], ["Te", "4i", 0.1102, 0, 0.4504], ["Te", "4i", 0.3733, 0, 0.0379]], "relaxed_in": "r²SCAN", "starting_structure": "a calculated one from the Alexandria database"}, "values": {"magnetic_order": "ferromagnetic", "kind_of_order_is_decided_in_this_method": true, "net_moment_μB_per_formula_unit": 3.0, "magnetisation_T": 0.21, "site_moments_μB": {"Co": 1.65, "Ti": 0.66, "Te1": -0.06, "Te2": -0.05}, "spin_polarisation_at_fermi_level_percent": 99, "whole_band_gap_of_the_insulating_spin_eV": 0.24, "with_spin_orbit": {"sizes_of_spin_moments_μB": {"Co": 1.65, "Ti": 0.67}, "net_spin_moment_μB_per_formula_unit": 3.03}, "without_it_on_the_same_k_points": {"sizes_of_spin_moments_μB": {"Co": 1.65, "Ti": 0.67}, "net_spin_moment_μB_per_formula_unit": 3.0}, "list_of_orders": [{"order": "parallel spins", "energy_meV_per_magnetic_atom": 0}, {"order": "spins opposed in none of the Co–Ti pairs at 3.07 Å, none of the Ti–Ti pairs at 3.55 Å, all at 4.36 Å, all of the Co–Ti pairs at 5.20 Å and all of the Ti–Ti pairs at 6.28 Å", "energy_meV_per_magnetic_atom": 5.1}, {"order": "parallel spins on Co with Ti opposed (0.5 μB on Ti)", "energy_meV_per_magnetic_atom": 18.7}, {"order": "spins opposed in all of the Co–Ti pairs at 3.07 Å, none of the Ti–Ti pairs at 3.55 Å, all at 4.36 Å, none of the Co–Ti pairs at 5.20 Å and all of the Ti–Ti pairs at 6.28 Å (0.5 μB on Ti)", "energy_meV_per_magnetic_atom": 19.6}]}, "ground_state": {"method": "r²SCAN", "program": "dft", "energy_above_hull_meV_per_atom": 71}, "notes_on_the_results": {"notes": ["By their coarse meshes of k-points, the list's energies can be several meV off.", "This is the lowest state found from 20 collinear starts. The list's distances and energies, per Co or Ti atom, are from rougher runs with fewer k-points, on the structure relaxed from parallel spins. With the two compared states relaxed and with the full k-points, the best other state lies 4.2 meV per Co or Ti atom higher. The list leaves out further states, from +19.1 up.", "It is a half-metal, with its gap in the minority spin."]}}